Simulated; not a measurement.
{"formula": "RbNaAuH3", "space_group": "P6_3/mmc", "property": "relaxed structure and formation energy", "method": {"name": "r²SCAN", "program": "dft", "known_error": "On compounds other than oxides and halides in our tests, it missed measured formation enthalpies by 0.06 eV per atom and volumes by 1.6% on average. Its competing phases and elements may have used any of our builds. Put on one zero, their energies agreed within 0.13 meV per atom in nine of ten, but about one magnetic run in fifty ended in another state."}, "notes": ["A learned potential took the relaxation's first steps, and DFT finished it. No distortion of lower symmetry was looked for, except any that an order of spins or orbitals brings, so the crystal may be unstable against one.", "The values with spin–orbit coupling rest on a further run, with no atom moved. All the others leave it out.", "The hull is built from a list of measured and predicted phases of these elements, in the same method. Most of those were relaxed by a learned potential and then loosely by DFT, which in a few left the potential's cell as it was.", "In our tests the cohesive energies of 22 transition metals missed by 0.4 eV per atom on average, and a compound carries its elements' errors in proportion.", "The formation energy leaves out zero-point energy, which matters with so much hydrogen.", "The formation energy is relative to bcc Rb, bcc Na, fcc Au and H₂ molecules.", "Our list of phases has no other structure of this formula, so none was compared.", "The gap in r²SCAN is typically 20 to 30% too narrow, by our tests."], "values": {"formation_energy_eV_per_atom": -0.231, "energy_above_hull_meV_per_atom": 72, "cohesive_energy_eV_per_atom": 2.27, "band_gap_eV": 2.24, "gap_is_direct": false, "least_direct_gap_eV": 2.64, "density_g_per_cm3": 4.72, "volume_Å3_per_atom": 18.09, "magnetic_order": "none", "formation_energy_with_spin_orbit_eV_per_atom": -0.235, "band_gap_with_spin_orbit_eV": 2.23, "least_direct_gap_with_spin_orbit_eV": 2.51, "dimensions_of_bonding": 3, "is_polar": false, "nearest_neighbours_Å": {"Au–H": 1.74, "Na–H": 2.46, "Rb–H": 3.08}, "neighbours": {"Rb": "6 H at 3.08 Å", "Na": "6 H at 2.46 Å [NaH₆ octahedron, angles 80 to 100°]", "Au": "3 H at 1.74 Å [AuH₃ trigonal plane]", "H": "1 Au at 1.74 Å, 2 Na at 2.46 Å and 2 Rb at 3.08 Å"}, "shortest_distances_of_other_pairs_Å": {"Rb–Au": 3.31, "Na–Na": 3.31, "Rb–Na": 3.92, "Na–Au": 3.92}, "lowest_mixture_of_other_formulas": [{"formula": "RbAuH2", "space_group": "I4/mcm", "share_of_atoms": 0.667, "formation_energy_eV_per_atom": -0.31, "structure_is_from": "our own calculations"}, {"formula": "NaH", "space_group": "Fm-3m", "share_of_atoms": 0.333, "formation_energy_eV_per_atom": -0.288, "structure_is_from": "the Materials Project"}], "energy_above_that_mixture_meV_per_atom": 72}, "structure": {"cell": {"a": 6.156, "c": 6.616}, "sites": [["Rb", "2c", "1/3", "2/3", 0.25], ["Na", "2a", 0, 0, 0], ["Au", "2d", "1/3", "2/3", 0.75], ["H", "6h", 0.8294, 0.6588, 0.25]], "relaxed_in": "r²SCAN", "before_relaxation": {"source": "a calculated one from the Alexandria database", "space_group": "P6_3/mmc", "cell": {"a": 6.158, "c": 6.674}, "sites": [["Rb", "2c", "1/3", "2/3", 0.25], ["Na", "2a", 0, 0, 0], ["Au", "2d", "1/3", "2/3", 0.75], ["H", "6h", 0.8311, 0.6622, 0.25]]}}, "notes_on_the_results": {"notes": ["Through its 6 H, Na shares faces with 2 Na, and corners with 6 Au. Through its 3 H, Au shares corners with 6 Na. That count leaves out Rb.", "No moments survive from a start with parallel spins.", "The band gap is indirect, from M to a point near k = (0, 0, 0.29). The least direct gap lies at a point near k = (0, 0, 0.24). Here k is in the reciprocal axes of the conventional cell."]}, "run_times": {"relaxation_and_ground_state": ["The learned potential PET-MAD, first guess at the structure, which DFT may not use (12 atoms): 11 s on 4 vCPUs (Intel Xeon).", "r²SCAN single point, 3 runs (12 atoms): from 6 s (48 k-points) to 13 s (4×4×4 k-mesh, spin-polarised) on 4 vCPUs (Intel Xeon), summing to 29 s.", "r²SCAN relaxation (12 atoms, 4×4×4 k-mesh, 6 steps): 11 s on 4 vCPUs (Intel Xeon).", "r²SCAN single point with band energies, 2 runs (12 atoms, 4×4×4 k-mesh): 9 s (bands at 22 k-points) and 13 s (bands at 57 k-points) on 4 vCPUs (Intel Xeon).", "r²SCAN+SOC single point with band energies (12 atoms, 48 k-points, bands at 10 k-points): 5 s on 16 vCPUs (Intel Xeon).", "Together these used 6.2 vCPU-minutes."]}}